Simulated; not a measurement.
{"formula": "SrMg2Bi2", "space_group": "P-3m1", "property": "shifts of the vibrations at Γ with pressure", "method": {"name": "harmonic modes at Γ, from force constants by displacements in r²SCAN+rVV10, in cells with 2% less and more volume, with the shape and atoms relaxed", "program": "The DFT code, with our own scripts for the modes and their slopes", "known_error": "In our tests on 14 insulators without moments, half of 62 measured slopes, all under 10 cm⁻¹ per GPa, were met within 0.4, and nine in ten within 1.1."}, "notes": ["A Grüneisen parameter is −d ln ν/d ln V, and a slope is that times the frequency over the bulk modulus, both at zero pressure and 0 K.", "In our tests, two codes' Grüneisen parameters differed by up to 0.15 for lines above 170 cm⁻¹, and mostly by up to 0.4 for those from 90 to 150, and none under 90 was compared. For a line near 90 cm⁻¹ that pressure softens fast, they were −5.9 and −4.4.", "Polar modes are taken at their transverse frequencies.", "The vibrations are calculated without spin–orbit coupling, which can shift them with such heavy atoms.", "The remaining notes are on the crystal's structure and ground state.", "The ground state's two gaps alone don't show whether spin–orbit coupling has inverted the bands.", "Without spin–orbit coupling, the gap in r²SCAN+rVV10 of a compound of Pb, Bi or Po can be far wider than the real one, as it is in PbTe and Bi₂Te₃.", "With spin–orbit coupling a gap in r²SCAN+rVV10 is usually too narrow, unless the bands are inverted, so it needn't be nearer the real one than the gap without."], "values": {"highest_mode_slope_cm-1_per_GPa": 5.7, "highest_mode_gruneisen_parameter": 0.93, "least_gruneisen_parameter_of_modes_from_50_cm-1": 0.93, "modes": [{"frequency_cm-1": 57, "symmetry": "Eg", "allowed_in": "Raman", "gruneisen_parameter": 1.2, "slope_cm-1_per_GPa": 1.8, "kinetic_energy_and_motion": "Bi 94%"}, {"frequency_cm-1": 89, "symmetry": "A1g", "allowed_in": "Raman", "gruneisen_parameter": 1.0, "slope_cm-1_per_GPa": 2.4, "kinetic_energy_and_motion": "Bi 99%"}, {"frequency_cm-1": 98, "symmetry": "Eu", "allowed_in": "infrared", "gruneisen_parameter": 2.3, "slope_cm-1_per_GPa": 5.9, "kinetic_energy_and_motion": "Sr 84%"}, {"frequency_cm-1": 114, "symmetry": "A2u", "allowed_in": "infrared", "gruneisen_parameter": 1.9, "slope_cm-1_per_GPa": 5.8, "kinetic_energy_and_motion": "Sr 78%, Bi 20%"}, {"frequency_cm-1": 200, "symmetry": "Eu", "allowed_in": "infrared", "gruneisen_parameter": 1.34, "slope_cm-1_per_GPa": 7.0, "kinetic_energy_and_motion": "Mg 89%; stretches Mg–Bi"}, {"frequency_cm-1": 209, "symmetry": "A1g", "allowed_in": "Raman", "gruneisen_parameter": 1.35, "slope_cm-1_per_GPa": 7.4, "kinetic_energy_and_motion": "Mg 99%; stretches Mg–Bi"}, {"frequency_cm-1": 219, "symmetry": "Eg", "allowed_in": "Raman", "gruneisen_parameter": 1.38, "slope_cm-1_per_GPa": 7.9, "kinetic_energy_and_motion": "Mg 94%; stretches Mg–Bi"}, {"frequency_cm-1": 235, "symmetry": "A2u", "allowed_in": "infrared", "gruneisen_parameter": 0.93, "slope_cm-1_per_GPa": 5.7, "kinetic_energy_and_motion": "Mg 90%; stretches Mg–Bi"}], "bulk_modulus_GPa": 38, "percent_change_of_axes_for_1_percent_of_volume": {"a": 0.31, "c": 0.37}}, "structure": {"cell": {"a": 4.798, "c": 7.936}, "sites": [["Sr", "1a", 0, 0, 0], ["Mg", "2d", "1/3", "2/3", 0.3742], ["Bi", "2d", "1/3", "2/3", 0.7467]], "relaxed_in": "r²SCAN+rVV10", "starting_structure": "a calculated one from the Materials Project"}, "ground_state": {"method": "r²SCAN+rVV10", "program": "dft", "energy_above_hull_meV_per_atom": 0, "magnetic_order": "none"}, "notes_on_the_results": {"notes": ["A separate calculation of its harmonic spectrum, by frozen waves, found no imaginary mode at its own wavevectors."]}, "run_times": {"this_property": ["r²SCAN+rVV10 relaxation in a fixed cell, 2 runs (5 atoms, 288 k-points): 9 s (1 step) and 13 s (2 steps) on 4 vCPUs (AMD EPYC).", "r²SCAN+rVV10 relaxation in a fixed cell, 3 runs (5 atoms, 288 k-points): from 6 s (1 step) to 7 s (3 steps) on 16 vCPUs (AMD EPYC), summing to 20 s.", "r²SCAN+rVV10 finite-difference Γ-point phonons with their ground state, 4 runs (5 atoms): from 19 s (196 k-points) to 58 s (756 k-points) on 16 vCPUs (AMD EPYC), summing to 2.8 min.", "Together these used 51 vCPU-minutes."]}}